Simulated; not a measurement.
{"formula": "La", "space_group": "P6_3/mmc", "property": "surface energy and work function", "of": {"face": "(1 0 -1 0)", "termination": "La, with 2 La at 1.09 Å beneath it as cut"}, "method": {"name": "r²SCAN on a slab", "program": "dft", "known_error": "In our r²SCAN tests, work functions were 0.2 eV too low on average and up to 0.7 (37 faces of 16 crystals), and five elements' mean surface energies within 21% of measurement; compounds' are untested."}, "notes": ["The surface stress is rough: in our test on one face of a metal, it went from 0.8 to 1.9 N/m with the mesh and the thickness.", "The cut breaks 26.4 La–La (3.72 to 3.78 Å) bonds per nm², for the two new faces together.", "The slab is bare and stoichiometric. A learned potential (PET-OMat) chose its cut and starting positions, from which r²SCAN relaxed it. A reconstruction may have been missed, and no other thickness was tried."], "values": {"surface_energy_J_per_m2": 0.78, "work_function_eV": 3.08, "tensile_surface_stress_averaged_over_directions_N_per_m": 0.6, "outer_atoms_move_out_from_slab_middle_A": {"La": -0.18}}, "measured": ["The measured work function is 3.5 ± 0.2 eV, at room temperature, by photoelectric yield, on a polycrystalline film (Eastman, Physical Review B, 1970).", "A measured value depends on the face, and on how clean and flat the surface was.", "Measured on La (α, hexagonal, P63/mmc): work function 3.5 eV.", "Measured on La (A3 (hexagonal), P63/mmc): work function 3.3 eV (thermionic emission)."], "structure": {"cell": {"a": 3.782, "c": 12.036}, "sites": [["La", "2a", 0, 0, 0], ["La", "2c", "1/3", "2/3", 0.25]], "relaxed_in": "r²SCAN", "starting_structure": "a measured one from the Crystallography Open Database", "slab": {"atoms": 20, "thickness_A": 16.4, "surface_cell": {"a": 3.78, "b": 12.04, "gamma": 90.0}}}, "ground_state": {"method": "r²SCAN", "program": "dft", "energy_above_hull_meV_per_atom": 0, "magnetic_order": "none"}, "notes_on_the_results": {"notes": ["Another cut of this face gives 0.84 J/m²."]}, "run_times": {"this_property": ["The learned potential PET-OMat, first guess at the structure, which DFT may not use (4 atoms): 13 s on 4 vCPUs (AMD EPYC).", "The learned potential PET-OMat, screening and relaxations of candidate slabs, 3 runs (at most 112 atoms): from 12 s (1 face) to 1.8 min (14 faces) on 16 vCPUs, summing to 2.5 min.", "r²SCAN relaxation in a fixed cell, 3 runs (20 atoms, 30 k-points, cell with vacuum): from 41 s to 96 s (both of those: 5 steps) on 16 vCPUs (AMD EPYC), summing to 3.1 min.", "r²SCAN relaxation in a fixed cell (4 atoms, 100 k-points, cell with vacuum, 4 steps): 15 s on 4 vCPUs (AMD EPYC).", "r²SCAN single point, 3 runs (20 atoms, cell with vacuum): from 47 s to 1.8 min (both of those: 75 k-points) on 16 vCPUs (AMD EPYC), summing to 3.5 min.", "r²SCAN single point, 4 runs (4 atoms): from 15 s (1,350 k-points) to 76 s (1,380 k-points) on 4 vCPUs, summing to 2.5 min.", "Together these used 2.6 vCPU-hours.", "These runs were for 4 cuts of its faces together."]}}